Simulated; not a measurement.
{"formula": "Zr3Co", "space_group": "I-42m", "property": "orbital make-up of the electronic states", "method": {"name": "r²SCAN, with Löwdin's projections of the states", "program": "our DFT code", "known_error": "In our tests on 61 crystals, our DFT code and VASP agreed within 0.05 eV on a centre and 1 point on a share nine times in ten, but another choice of orbitals often changes a share by 10 to 60% of itself, and typically moves a centre by 0.1 eV, or by 0.3 for an early metal's d and 0.7 for a metal's p."}, "notes": ["Our DFT code projects the states on free atoms' orbitals, made orthogonal by Löwdin's method, and our own script averages over energy, so counts and shares are approximate.", "A shell's centre is the mean energy of the middle 80% of its filled states, over all its element's atoms, and its marks are the means around their 10% and 90% points. Its count includes its share of the bonds, so a formally empty shell has one too.", "Energies are from the Fermi level, and states are counted down to −12 eV, or −17 for Zr 4d. A shell may have gaps between its marks, so its centre is a mean and needn't be a level. Weight in a distant band can pull a mark far out, and the centre too.", "Densities of states are of both spins, and are converged to about 5%, except beside narrow peaks and in dips. Those at the Fermi level are averaged over about 0.1 eV, so beside a steep edge they take in its tail.", "The rest of the states lies in shells that aren't named, such as most elements' outer s, or in no orbital, as between the atoms. Most metals' empty p shells aren't projected on, so their neighbours' counts and shares take in part of that weight.", "The remaining notes are on the crystal's structure and ground state.", "r²SCAN puts the magnetic metals Cr, Fe and Co too low in energy beside many of their compounds, so one that has been made can seem unstable, most of all where that element is among its competing phases."], "caution": "The crystal's structure or ground state is in some doubt; see the notes after the results.", "structure": {"cell": {"a": 10.496, "c": 5.675}, "sites": [["Zr", "8f", 0.3582, 0, 0], ["Zr", "8i", 0.0975, 0.0975, 0.2474], ["Zr", "8i", 0.2017, 0.2017, 0.7368], ["Co", "8g", 0.2939, 0, 0.5]], "relaxed_in": "r²SCAN", "starting_structure": "a calculated one from the Alexandria database"}, "values": {"filled_shells": {"Zr 4d": {"electrons_per_atom": 3.1, "centre_eV": -1.6, "lower_mark_eV": -3.2, "upper_mark_eV": -0.3}, "Co 3d": {"electrons_per_atom": 7.9, "centre_eV": -1.97, "lower_mark_eV": -2.8, "upper_mark_eV": -1.0}}, "states_at_the_fermi_level_per_eV_per_atom": 1.07, "mean_states_per_eV_per_atom_in_ranges_from_the_fermi_level": {"−1.5 to 0 eV": 1.18, "−0.3 to 0 eV": 1.14, "0 to 0.3 eV": 1.06, "0 to 1.5 eV": 1.11}, "shares_at_the_fermi_level_percent": {"Zr 4d": 70, "Co 3d": 15, "the rest": 14}, "states_at_the_fermi_level_per_eV_per_atom_of_its_element": {"Zr 4d": 1.0, "Co 3d": 0.66}}, "ground_state": {"method": "r²SCAN", "program": "our DFT code", "energy_above_hull_meV_per_atom": 70, "magnetic_order": "antiferromagnetic", "kind_of_order_is_decided_in_this_method": false}, "notes_on_the_results": {"notes": ["Within 1.5 eV of the Fermi level the density of states, per eV and atom and averaged over about 0.1 eV, is highest (1.62) at the lower end of that range. Within 1.5 eV of the Fermi level it is lowest (0.83) at −1.05 eV.", "The remaining notes are on the crystal's structure and ground state.", "Another structure of this formula, a measured one (COD 1524752) in space group Cmcm, lies 46 meV per atom below the crystal.", "The magnetic order is undecided, since the lowest states are too close to rank with confidence. DFT often gives a metal weak moments that the real one lacks, so this one's may not be real.", "In its magnetic order, a distortion strains the crystal by up to 1.9% and shifts atoms by up to 0.03 Å, which is averaged out in the structure that is given."]}, "run_times": {"this_property": ["Our DFT code, r²SCAN single point with density of states (32 atoms, 147 k-points, 845-point k-mesh for the density of states, spin-polarised): 28 min on 16 vCPUs (Intel Xeon)."]}}